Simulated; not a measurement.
{"material": "amorphous BGaO₃ on monolayer MoS₂", "family": "amorphous insulators on monolayer channels", "design": {"channel": "MoS2", "host": "Ga", "guest": "B", "share": 0.5, "nitrogen": 0}, "what": "one periodic stack of amorphous BGaO₃ and monolayer MoS₂, with two interfaces", "formula": "Ga28Mo12B28H8O88S24", "method": "A stack is periodic, with one perfect trigonal prismatic sheet of 12 formula units between the two faces of a film of the insulator. The film was melted and quenched alone by the learned potential PET-MAD, with every mass set to 25 u, and four hydrogens on each face, which extra anions balance (two H₂O in an oxide). Restraints kept it within 21 Å, the anions apart, and each hydrogen on an anion near its face. That potential, with D3's dispersion, laid the sheet on the film and set the stack's height. Then r²SCAN+rVV10 relaxed its atoms for up to about eight steps at Γ, and r²SCAN at one other k-point lined up the sheet and the film's middle by the potentials at their atoms. The insulator's edges are medians over 6 cells of the glass alone, which PET-MAD quenched and r²SCAN relaxed. They are from PBE0 with 1/ε∞ of exact exchange, in one snapshot of PET-MAD's zero-point and 300 K vibrations. The sheet is cut from the 2H crystal, as r²SCAN+rVV10 relaxes that. Its edges are the free sheet's in HSE06, each moved as spin–orbit coupling moves r²SCAN's. The code is our DFT code, but for the crystal, the spin–orbit shifts and the glass's ε∞, which are VASP's.", "check_against_measurements": {"summary": "This method failed its check, against 20 barriers for holes by photoemission on MoS₂ and WS₂ of one or more layers. A change of insulator was 1.31 eV off (root mean square), where 0.5 was allowed and predicting no change gives 1.28. The values were 1.0 eV off, and the worst, one each of TiO₂ and ZnO, 2.5 eV. Three changes of channel on silica were 0.95 eV off, against 0.57. Six conduction edges by internal photoemission were from 0.4 eV too low to 1.4 eV too high. These figures are from before hydrogen was tethered to the anions in the melt. The channel's gap, which the barrier for electrons subtracts, is unchecked, as are the density, the permittivity and the bonds.", "properties": {}}, "caveats": ["The barriers rest on the dipoles of the film's faces, which the potential and the assumed amount of hydrogen set, and the standard errors leave that out. The potential feels no long-range field, and nothing keeps a film unpolarised. So a stack's barriers are for the film's middle, between faces whose own can differ by 2 eV. An insulator that is grown on a sheet may meet it quite differently, and its screening of the sheet's gap isn't included.", "A stack has a gap if r²SCAN gives it over 0.3 eV at its one k-point. The others are averaged in, and the mean is unsound if they are the majority.", "By our own rule, a cell is partly crystallised if its cations' strongest Bragg peak is over half a perfect crystal's. Glassy ones have 0.15 to 0.4 of it, and some lie between.", "The hybrid's gaps of these glasses can miss those of real films by about 2 eV either way. Silica's is 9.9 eV against a measured 8.9 (Afanas'ev and Stesmans, 2000).", "The quick quench leaves defects in some films, such as molecules of water, or silicon with under four anions."], "this_stack": {"electron_barrier_ev": 1.423, "hole_barrier_ev": 3.43, "r2scan_gap_at_one_k_point_ev": 2.143}, "mean_of_all_stacks": {"electron_barrier_ev": 1.226, "hole_barrier_ev": 3.627, "percent_with_a_gap": 100.0}, "partly_crystallised": false, "strongest_bragg_peak_of_the_cations": 0.176, "closest_pair_across_without_hydrogen": {"atoms": "S–O", "angstrom": 3.12}, "hydrogens_on_no_anion": 0, "oxygens_with_two_or_more_hydrogens": 0, "quench_ps": 15.3, "structure_from_learned_potential": {"lattice_angstrom": [[11.0, 0.0, 0.0], [-5.5, 9.526, 0.0], [0.0, 0.0, 27.032]], "sites_fractional": [["Mo", 0.1682, 0.6668, 0.0529], ["S", 0.833, 0.3337, 0.9946], ["S", 0.8331, 0.3332, 0.1099], ["Mo", 0.334, 0.9995, 0.0528], ["S", 0.0005, 0.6655, 0.9962], ["S", 0.0005, 0.6662, 0.1102], ["Mo", 0.1678, 0.1661, 0.053], ["S", 0.8343, 0.8324, 0.9951], ["S", 0.8339, 0.834, 0.1101], ["Mo", 0.3335, 0.4999, 0.0531], ["S", 0.0013, 0.1671, 0.9951], ["S", 0.9996, 0.1672, 0.1091], ["Mo", 0.5, 0.8335, 0.0524], ["S", 0.168, 0.5006, 0.9952], ["S", 0.1661, 0.4998, 0.1103], ["Mo", 0.5012, 0.333, 0.0534], ["S", 0.1678, 0.9999, 0.9954], ["S", 0.1677, 0.9998, 0.1104], ["Mo", 0.6672, 0.6662, 0.0528], ["S", 0.335, 0.3332, 0.9964], ["S", 0.3336, 0.3332, 0.1108], ["Mo", 0.8329, 0.9993, 0.0521], ["S", 0.5002, 0.6661, 0.9953], ["S", 0.5007, 0.6678, 0.1102], ["Mo", 0.6672, 0.167, 0.0523], ["S", 0.3337, 0.8336, 0.9951], ["S", 0.3345, 0.8337, 0.1102], ["Mo", 0.8331, 0.4989, 0.0528], ["S", 0.5, 0.1665, 0.9953], ["S", 0.5011, 0.1658, 0.1104], ["Mo", 0.0011, 0.8332, 0.053], ["S", 0.6668, 0.4995, 0.9954], ["S", 0.6682, 0.5007, 0.1107], ["Mo", 0.9997, 0.3344, 0.0523], ["S", 0.6663, 0.0, 0.9947], ["S", 0.667, 0.0005, 0.1096], ["O", 0.4233, 0.6925, 0.3192], ["O", 0.9825, 0.0375, 0.5009], ["B", 0.7628, 0.0657, 0.6099], ["O", 0.9378, 0.5676, 0.6787], ["Ga", 0.6525, 0.0366, 0.7181], ["O", 0.2135, 0.8114, 0.7901], ["O", 0.1066, 0.8253, 0.5569], ["O", 0.6629, 0.8082, 0.3313], ["O", 0.722, 0.4531, 0.5763], ["O", 0.2189, 0.4795, 0.3439], ["O", 0.0794, 0.8493, 0.7325], ["B", 0.3543, 0.6419, 0.5106], ["O", 0.7556, 0.332, 0.7973], ["O", 0.7688, 0.6536, 0.3929], ["O", 0.9795, 0.691, 0.315], ["B", 0.2749, 0.3532, 0.844], ["Ga", 0.5054, 0.1543, 0.4686], ["O", 0.8014, 0.6173, 0.5039], ["Ga", 0.5868, 0.319, 0.6177], ["O", 0.7253, 0.3724, 0.6673], ["Ga", 0.4041, 0.2405, 0.871], ["O", 0.1394, 0.3555, 0.7167], ["O", 0.2469, 0.363, 0.6387], ["O", 0.5579, 0.0491, 0.4217], ["B", 0.1803, 0.5124, 0.8045], ["O", 0.528, 0.8309, 0.7218], ["O", 0.6659, 0.5506, 0.8109], ["B", 0.09, 0.8057, 0.78], ["O", 0.5177, 0.4295, 0.3454], ["B", 0.8564, 0.9795, 0.478], ["B", 0.1207, 0.7252, 0.4117], ["O", 0.9493, 0.4564, 0.4826], ["O", 0.8413, 0.999, 0.7325], ["O", 0.4976, 0.141, 0.5953], ["O", 0.874, 0.3094, 0.4066], ["B", 0.8733, 0.4072, 0.4397], ["Ga", 0.7321, 0.4447, 0.8468], ["Ga", 0.5946, 0.7165, 0.4514], ["O", 0.7335, 0.7112, 0.8761], ["B", 0.7817, 0.9309, 0.3423], ["O", 0.3081, 0.3327, 0.89], ["O", 0.4339, 0.4996, 0.7395], ["O", 0.239, 0.6999, 0.6863], ["O", 0.6241, 0.6603, 0.5709], ["O", 0.7961, 0.2043, 0.6066], ["Ga", 0.785, 0.6451, 0.5693], ["O", 0.0531, 0.4829, 0.7898], ["Ga", 0.8004, 0.1645, 0.5294], ["Ga", 0.2499, 0.2935, 0.745], ["B", 0.4692, 0.0221, 0.6177], ["O", 0.9433, 0.1685, 0.7979], ["O", 0.0641, 0.2291, 0.3876], ["B", 0.624, 0.2372, 0.7731], ["Ga", 0.4742, 0.6776, 0.7615], ["O", 0.6031, 0.7303, 0.8098], ["Ga", 0.8338, 0.7159, 0.328], ["O", 0.078, 0.8037, 0.8891], ["Ga", 0.9081, 0.3056, 0.7761], ["O", 0.933, 0.3047, 0.2284], ["B", 0.174, 0.3247, 0.417], ["O", 0.7873, 0.0477, 0.3586], ["B", 0.9852, 0.5835, 0.3377], ["Ga", 0.6229, 0.4607, 0.4052], ["O", 0.2833, 0.2027, 0.6889], ["B", 0.9671, 0.2152, 0.2501], ["O", 0.5401, 0.5314, 0.4513], ["O", 0.7278, 0.5723, 0.7047], ["O", 0.4731, 0.7544, 0.4906], ["Ga", 0.4227, 0.8667, 0.4394], ["O", 0.0837, 0.095, 0.7538], ["Ga", 0.3638, 0.2521, 0.3697], ["O", 0.291, 0.3108, 0.4227], ["O", 0.5005, 0.2553, 0.4094], ["O", 0.2381, 0.6576, 0.5205], ["O", 0.2582, 0.7666, 0.4082], ["O", 0.3007, 0.6509, 0.7951], ["O", 0.4604, 0.4276, 0.2625], ["B", 0.9576, 0.0886, 0.7635], ["O", 0.9782, 0.0262, 0.6582], ["B", 0.0535, 0.8364, 0.6005], ["O", 0.333, 0.0544, 0.8737], ["O", 0.3296, 0.5094, 0.5176], ["O", 0.9782, 0.7486, 0.8104], ["B", 0.5297, 0.7578, 0.3505], ["O", 0.7919, 0.84, 0.462], ["B", 0.2858, 0.5837, 0.3115], ["B", 0.5616, 0.4903, 0.298], ["Ga", 0.8837, 0.7232, 0.4491], ["O", 0.8269, 0.2284, 0.7149], ["O", 0.7506, 0.0007, 0.6562], ["Ga", 0.1151, 0.0154, 0.6935], ["O", 0.3146, 0.2909, 0.8076], ["B", 0.8645, 0.006, 0.6815], ["O", 0.5033, 0.3089, 0.504], ["B", 0.5467, 0.678, 0.6009], ["O", 0.3865, 0.8897, 0.597], ["O", 0.9486, 0.4573, 0.3167], ["Ga", 0.4131, 0.8059, 0.6654], ["B", 0.3308, 0.3101, 0.6513], ["Ga", 0.1098, 0.4514, 0.5004], ["O", 0.0065, 0.2606, 0.5252], ["O", 0.028, 0.5985, 0.3875], ["Ga", 0.2751, 0.8482, 0.5408], ["O", 0.9128, 0.7739, 0.6087], ["B", 0.0726, 0.1788, 0.5149], ["O", 0.4601, 0.3701, 0.6323], ["O", 0.6878, 0.2282, 0.504], ["O", 0.1391, 0.8962, 0.6429], ["O", 0.2093, 0.2305, 0.5162], ["O", 0.523, 0.7804, 0.4007], ["O", 0.1613, 0.4259, 0.4396], ["B", 0.6656, 0.6671, 0.8316], ["B", 0.1465, 0.3744, 0.6662], ["O", 0.2283, 0.1249, 0.3323], ["O", 0.74, 0.9996, 0.5664], ["O", 0.0583, 0.4031, 0.6405], ["O", 0.5873, 0.3251, 0.883], ["O", 0.5153, 0.0085, 0.6643], ["O", 0.5886, 0.1015, 0.7678], ["Ga", 0.5853, 0.4726, 0.7487], ["O", 0.9042, 0.9247, 0.3335], ["Ga", 0.1013, 0.7365, 0.6843], ["O", 0.2099, 0.427, 0.8316], ["Ga", 0.7069, 0.4122, 0.5085], ["O", 0.3935, 0.8509, 0.847], ["B", 0.3018, 0.7763, 0.8119], ["Ga", 0.7434, 0.1186, 0.411], ["O", 0.963, 0.104, 0.226], ["Ga", 0.0618, 0.1142, 0.3343], ["O", 0.0674, 0.7939, 0.4385], ["B", 0.7965, 0.5131, 0.6847], ["O", 0.898, 0.569, 0.8736], ["O", 0.6903, 0.5975, 0.2884], ["O", 0.7899, 0.0553, 0.4691], ["O", 0.4652, 0.6941, 0.6284], ["O", 0.5426, 0.2916, 0.759], ["O", 0.0064, 0.2265, 0.2993], ["Ga", 0.3779, 0.3749, 0.4885], ["O", 0.3805, 0.9651, 0.4903], ["Ga", 0.0262, 0.3658, 0.3496], ["O", 0.7603, 0.4319, 0.4378], ["O", 0.2262, 0.5872, 0.2674], ["Ga", 0.8795, 0.3376, 0.6586], ["B", 0.9798, 0.7022, 0.8586], ["H", 0.4932, 0.4728, 0.231], ["H", 0.9412, 0.1008, 0.1914], ["H", 0.2869, 0.6682, 0.2479], ["H", 0.9421, 0.3792, 0.2504], ["H", 0.0758, 0.767, 0.9217], ["H", 0.7274, 0.7897, 0.8888], ["H", 0.2326, 0.9943, 0.8775], ["H", 0.3869, 0.9344, 0.8566]]}, "structure_after_r2scan": {"lattice_angstrom": [[11.0, 0.0, 0.0], [-5.5, 9.526, 0.0], [0.0, 0.0, 27.032]], "sites_fractional": [["Mo", 0.1817, 0.7, 0.06], ["S", 0.8471, 0.3667, 0.0016], ["S", 0.8475, 0.3671, 0.1173], ["Mo", 0.3475, 0.0333, 0.0599], ["S", 0.0146, 0.6994, 0.0028], ["S", 0.0141, 0.7, 0.1175], ["Mo", 0.1814, 0.2003, 0.0597], ["S", 0.8476, 0.8667, 0.0019], ["S", 0.8482, 0.8671, 0.1174], ["Mo", 0.3476, 0.5333, 0.0599], ["S", 0.0149, 0.2006, 0.0017], ["S", 0.0152, 0.2013, 0.117], ["Mo", 0.5147, 0.867, 0.0599], ["S", 0.1815, 0.5338, 0.0019], ["S", 0.1807, 0.533, 0.1177], ["Mo", 0.5144, 0.3669, 0.0599], ["S", 0.1814, 0.0336, 0.0018], ["S", 0.1808, 0.0336, 0.1176], ["Mo", 0.681, 0.6999, 0.0598], ["S", 0.3481, 0.3671, 0.0023], ["S", 0.3477, 0.3667, 0.1177], ["Mo", 0.848, 0.0338, 0.0596], ["S", 0.5144, 0.7001, 0.002], ["S", 0.5144, 0.7001, 0.1176], ["Mo", 0.6812, 0.2003, 0.0597], ["S", 0.3479, 0.8668, 0.0021], ["S", 0.348, 0.8669, 0.1177], ["Mo", 0.8468, 0.5328, 0.0597], ["S", 0.5137, 0.1999, 0.002], ["S", 0.5146, 0.2, 0.1176], ["Mo", 0.0147, 0.8673, 0.0597], ["S", 0.6804, 0.5331, 0.0018], ["S", 0.6809, 0.5334, 0.1177], ["Mo", 0.0143, 0.3673, 0.0595], ["S", 0.6809, 0.0334, 0.0019], ["S", 0.6818, 0.0341, 0.1177], ["O", 0.4251, 0.6829, 0.3186], ["O", 0.9819, 0.0286, 0.4987], ["B", 0.7654, 0.0593, 0.6073], ["O", 0.9431, 0.5613, 0.6801], ["Ga", 0.6558, 0.0279, 0.7166], ["O", 0.1798, 0.7686, 0.7967], ["O", 0.1053, 0.8167, 0.5562], ["O", 0.6654, 0.7984, 0.3303], ["O", 0.7205, 0.4437, 0.5739], ["O", 0.2118, 0.4736, 0.3376], ["O", 0.0915, 0.848, 0.7334], ["B", 0.3529, 0.6351, 0.5085], ["O", 0.7548, 0.326, 0.7946], ["O", 0.7662, 0.6451, 0.3911], ["O", 0.973, 0.6836, 0.3134], ["B", 0.2767, 0.3447, 0.8424], ["Ga", 0.503, 0.1449, 0.4665], ["O", 0.8021, 0.6094, 0.5019], ["Ga", 0.5898, 0.3108, 0.6169], ["O", 0.7321, 0.3678, 0.6647], ["Ga", 0.4053, 0.2311, 0.8689], ["O", 0.1419, 0.3483, 0.7143], ["O", 0.2496, 0.3543, 0.6365], ["O", 0.5562, 0.0396, 0.4199], ["B", 0.1778, 0.4996, 0.8019], ["O", 0.5322, 0.8234, 0.7191], ["O", 0.6629, 0.5431, 0.8086], ["B", 0.0804, 0.7988, 0.7817], ["O", 0.5166, 0.4218, 0.3433], ["B", 0.8558, 0.9711, 0.4758], ["B", 0.121, 0.714, 0.4085], ["O", 0.9488, 0.447, 0.4797], ["O", 0.8388, 0.989, 0.7302], ["O", 0.4999, 0.1344, 0.593], ["O", 0.8702, 0.3001, 0.404], ["B", 0.8706, 0.3975, 0.4374], ["Ga", 0.7337, 0.4404, 0.8445], ["Ga", 0.5946, 0.708, 0.4501], ["O", 0.723, 0.6955, 0.876], ["B", 0.7824, 0.924, 0.3405], ["O", 0.3116, 0.3254, 0.8882], ["O", 0.4341, 0.4929, 0.7367], ["O", 0.2452, 0.6962, 0.6864], ["O", 0.6241, 0.651, 0.5687], ["O", 0.8019, 0.199, 0.6039], ["Ga", 0.7859, 0.6358, 0.5675], ["O", 0.0504, 0.4698, 0.7875], ["Ga", 0.8011, 0.1586, 0.5269], ["Ga", 0.2501, 0.2853, 0.7437], ["B", 0.4717, 0.015, 0.6152], ["O", 0.9357, 0.1556, 0.7963], ["O", 0.065, 0.2265, 0.3822], ["B", 0.6243, 0.2311, 0.7699], ["Ga", 0.4734, 0.6698, 0.7596], ["O", 0.5979, 0.7215, 0.8092], ["Ga", 0.8276, 0.7086, 0.326], ["O", 0.052, 0.8129, 0.8918], ["Ga", 0.9039, 0.2949, 0.7748], ["O", 0.8735, 0.2647, 0.2319], ["B", 0.1739, 0.3202, 0.4125], ["O", 0.7849, 0.04, 0.3559], ["B", 0.9805, 0.5753, 0.3344], ["Ga", 0.6205, 0.4512, 0.403], ["O", 0.2832, 0.1932, 0.6875], ["B", 0.9209, 0.1824, 0.2507], ["O", 0.5389, 0.5228, 0.4495], ["O", 0.7303, 0.5646, 0.7033], ["O", 0.4731, 0.7468, 0.4888], ["Ga", 0.4215, 0.8577, 0.4379], ["O", 0.0815, 0.0879, 0.7522], ["Ga", 0.3629, 0.2442, 0.3663], ["O", 0.2901, 0.3051, 0.4188], ["O", 0.4967, 0.2451, 0.4073], ["O", 0.238, 0.6526, 0.5181], ["O", 0.2592, 0.7555, 0.4054], ["O", 0.2981, 0.638, 0.7916], ["O", 0.4627, 0.4049, 0.2597], ["B", 0.9542, 0.0788, 0.7618], ["O", 0.9801, 0.0165, 0.6568], ["B", 0.0524, 0.8252, 0.6003], ["O", 0.3309, 0.0445, 0.867], ["O", 0.325, 0.5009, 0.5144], ["O", 0.9688, 0.7656, 0.8107], ["B", 0.5321, 0.7489, 0.3494], ["O", 0.7915, 0.8317, 0.46], ["B", 0.2791, 0.6002, 0.3165], ["B", 0.5609, 0.4775, 0.2953], ["Ga", 0.8832, 0.713, 0.4467], ["O", 0.8296, 0.2197, 0.7124], ["O", 0.7539, 0.9941, 0.6532], ["Ga", 0.1158, 0.0071, 0.6933], ["O", 0.317, 0.2835, 0.8055], ["B", 0.8656, 0.9974, 0.6793], ["O", 0.5012, 0.3003, 0.5015], ["B", 0.546, 0.6669, 0.5989], ["O", 0.3875, 0.8821, 0.5947], ["O", 0.9352, 0.4456, 0.3138], ["Ga", 0.417, 0.7997, 0.6631], ["B", 0.3328, 0.3013, 0.6504], ["Ga", 0.1099, 0.4425, 0.497], ["O", 0.0068, 0.2523, 0.5223], ["O", 0.0289, 0.5889, 0.3836], ["Ga", 0.2735, 0.8402, 0.5392], ["O", 0.9112, 0.7613, 0.6083], ["B", 0.0723, 0.1704, 0.5118], ["O", 0.4644, 0.3624, 0.6331], ["O", 0.6864, 0.2197, 0.5013], ["O", 0.1377, 0.8849, 0.6428], ["O", 0.2092, 0.2221, 0.512], ["O", 0.5252, 0.773, 0.3993], ["O", 0.1604, 0.4203, 0.4355], ["B", 0.6594, 0.6566, 0.8305], ["B", 0.1502, 0.3681, 0.664], ["O", 0.2269, 0.1206, 0.3281], ["O", 0.7392, 0.9928, 0.5637], ["O", 0.0631, 0.3992, 0.6383], ["O", 0.5886, 0.3169, 0.8797], ["O", 0.5199, 0.0018, 0.6613], ["O", 0.5902, 0.0956, 0.7644], ["Ga", 0.5848, 0.4655, 0.7463], ["O", 0.9057, 0.9194, 0.3318], ["Ga", 0.1056, 0.7297, 0.6853], ["O", 0.2089, 0.4156, 0.8292], ["Ga", 0.7037, 0.4029, 0.5063], ["O", 0.4062, 0.8565, 0.8322], ["B", 0.2956, 0.7621, 0.8069], ["Ga", 0.7416, 0.11, 0.4088], ["O", 0.8922, 0.0571, 0.2306], ["Ga", 0.0604, 0.1099, 0.3294], ["O", 0.0671, 0.7821, 0.4357], ["B", 0.8011, 0.5067, 0.684], ["O", 0.8992, 0.5731, 0.869], ["O", 0.6868, 0.5891, 0.2859], ["O", 0.7908, 0.0481, 0.4665], ["O", 0.4638, 0.6839, 0.6258], ["O", 0.5428, 0.2844, 0.7548], ["O", 0.0004, 0.2181, 0.2938], ["Ga", 0.3762, 0.3666, 0.485], ["O", 0.3767, 0.9562, 0.488], ["Ga", 0.0204, 0.3585, 0.3448], ["O", 0.7591, 0.4249, 0.4356], ["O", 0.211, 0.6511, 0.2882], ["Ga", 0.8843, 0.3307, 0.657], ["B", 0.9671, 0.7113, 0.8585], ["H", 0.4933, 0.4464, 0.2276], ["H", 0.8428, 0.0352, 0.1995], ["H", 0.2709, 0.7448, 0.276], ["H", 0.8995, 0.3475, 0.2522], ["H", 0.0487, 0.7739, 0.9242], ["H", 0.7166, 0.7728, 0.8896], ["H", 0.2323, 0.9874, 0.8753], ["H", 0.3967, 0.9374, 0.8427]]}, "definitions": "The barrier for holes is the channel's valence edge less the insulator's, and that for electrons is the insulator's conduction edge less the channel's. By our own rule, the glass's valence edge passes over one filled level for every 20 anions, which in oxides usually puts it 0.2 to 0.7 eV under the highest, and with nitrogen can put it further. Its conduction edge passes over up to as many empty levels that are spread over fewer than ten atoms.", "run_times": ["r²SCAN and HSE06 on the channel in our DFT code, 2 runs (3 to 12 atoms): 8 to 30 s each on 16 vCPUs (AMD EPYC, Intel Xeon).", "melt, quench and vibrations of the glass with PET-MAD, 6 runs (125 atoms): 2,624 to 2,868 s each on 4 vCPUs (AMD EPYC).", "r²SCAN relaxation of the glass in our DFT code, 6 runs (125 atoms): 252 to 735 s each on 16 vCPUs (AMD EPYC).", "levels of the glass in our DFT code, once with HSE06 and twice with dielectric-dependent PBE0, 6 runs (125 atoms): 274 to 539 s each on 16 vCPUs (AMD EPYC, Intel Xeon).", "melt and quench of the film with PET-MAD, 16 runs (152 atoms): 1,190 to 2,886 s each on 4 vCPUs (AMD EPYC, Intel Xeon).", "relaxation of the sheet on the film with PET-MAD and D3, 16 runs (188 atoms): 301 to 707 s each on 4 vCPUs (AMD EPYC, Intel Xeon).", "r²SCAN+rVV10 relaxation of the stack in our DFT code, 16 runs (188 atoms): 65 to 284 s each on 16 vCPUs (AMD EPYC, Intel Xeon)."]}